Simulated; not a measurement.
{"formula": "Sc4Ir2PtZn", "space_group": "R-3m", "property": "Bader charges", "method": {"name": "r²SCAN, with Bader's analysis of the density", "program": "our DFT code", "known_error": "In our tests on over 100 crystals, our DFT code's and VASP's mean charges of an element differed by 0.01 e in the median, and by about 0.3 e at most, in perchlorates, where our DFT code's match a calculation with all the electrons."}, "notes": ["A Bader charge is not an oxidation state: in a salt it's usually smaller, and in an alloy it also counts how the atoms share the space.", "Our own script averages the atoms' charges, and gives any maximum of the density on a bond between two like atoms of a non-metal or metalloid to those atoms.", "Electrons between the atoms, as in an electride, count as an atom's unless the density has a maximum there.", "The values leave out spin–orbit coupling."], "values": {"mean_charges_e": {"Sc": 1.62, "Ir": -2.08, "Pt": -1.72, "Zn": -0.58}, "mean_basin_volumes_Å3": {"Sc": 10.1, "Ir": 27.3, "Pt": 24.7, "Zn": 17.9}}, "structure": {"cell": {"a": 4.595, "c": 22.569}, "sites": [["Sc", "6c", 0, 0, 0.1245], ["Sc", "6c", 0, 0, 0.3744], ["Ir", "6c", 0, 0, 0.2488], ["Pt", "3a", 0, 0, 0], ["Zn", "3b", 0, 0, 0.5]], "relaxed_in": "r²SCAN", "starting_structure": "a calculated one from the Alexandria database"}, "ground_state": {"method": "r²SCAN", "program": "our DFT code", "energy_above_hull_meV_per_atom": 12, "magnetic_order": "none"}, "run_times": {"this_property": ["Our DFT code, r²SCAN single point with Bader charges (8 atoms, 864 k-points): 27 s on 4 vCPUs (AMD EPYC)."]}}